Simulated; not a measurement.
{"formula": "Cs5CaNi4F15", "space_group": "P6_3/mmc", "property": "relaxed structure and formation energy", "method": {"name": "r²SCAN+U (U = 2.4 eV on Ni)", "program": "dft", "known_error": "On oxides and halides with a U in our tests, it missed measured formation enthalpies by 0.03 eV per atom and volumes by 1% on average. Its competing phases and elements may have used any of our builds. Put on one zero, their energies agreed within 0.13 meV per atom in nine of ten, but about one magnetic run in fifty ended in another state."}, "notes": ["A learned potential took the relaxation's first steps, and DFT finished it. No distortion of lower symmetry was looked for, except any that an order of spins or orbitals brings, so the crystal may be unstable against one.", "The hull is built from a list of measured and predicted phases of these elements, in the same method. Most of those were relaxed by a learned potential and then loosely by DFT, which in a few left the potential's cell as it was.", "The energies of the metals with a U, and of O₂, F₂ and Cl₂, each have a shift that is fitted to measured formation enthalpies.", "In our tests on fluorides of Cr and Co, the method favoured the metal's higher valence by about 0.2 eV per metal atom, which bears on the energy above the hull.", "A label such as Cs1 counts that element's sites, in the structure's order.", "The formation energy is relative to bcc Cs, fcc Ca, Ni's fitted energy and F₂'s fitted energy.", "Our list of phases has no other structure of this formula, so none was compared.", "In our tests on five chlorides and bromides, the gap in r²SCAN with a U was up to 1.5 eV too narrow. We have tested no fluoride, whose gap may be several eV too narrow.", "r²SCAN+U can choose the wrong magnetic order, or give one to a crystal that really has none."], "caution": "Some of these results are doubtful; see the notes after them.", "values": {"formation_energy_eV_per_atom": -2.86, "energy_above_hull_meV_per_atom": 1, "band_gap_eV": 5.21, "gap_is_direct": true, "least_direct_gap_eV": 5.21, "density_g_per_cm3": 4.8, "volume_Å3_per_atom": 16.96, "magnetic_order": "ferromagnetic", "kind_of_order_is_decided_in_this_method": false, "net_moment_μB_per_formula_unit": 8.0, "dimensions_of_bonding": 3, "is_polar": false, "nearest_neighbours_Å": {"Ni–F": 2.0, "Ca–F": 2.27, "Cs–F": 3.05}, "neighbours": {"Cs1": "12 F (6 at 3.12 and 6 at 3.33 Å) [CsF₁₂ anticuboctahedron]", "Cs2": "12 F (6 at 3.13, 3 at 3.15 and 3 at 3.27 Å) [CsF₁₂ anticuboctahedron]", "Cs3": "12 F (3 at 3.05, 6 at 3.12 and 3 at 3.21 Å) [CsF₁₂ cuboctahedron]", "Ca": "6 F at 2.27 Å [CaF₆ octahedron]", "Ni1 and Ni2": "6 F at 2.00 to 2.07 Å [NiF₆ octahedron, angles 79 to 98°]", "F1 and F3": "2 Ni at 2.00 to 2.07 Å (82 to 83° apart) and 4 Cs at 3.05 to 3.33 Å", "F2": "1 Ni at 2.00 Å, 1 Ca at 2.27 Å and 4 Cs (2 at 3.12, 1 at 3.21 and 1 at 3.27 Å)"}, "shortest_distances_of_other_pairs_Å": {"Ni–Ni": 2.65, "Cs–Ni": 3.69, "Cs–Ca": 3.88}, "lowest_mixture_of_other_formulas": [{"formula": "Cs4CaNi3F12", "space_group": "R-3m", "share_of_atoms": 0.8, "formation_energy_eV_per_atom": -2.92, "structure_is_from": "OQMD"}, {"formula": "CsNiF3", "space_group": "R-3m", "share_of_atoms": 0.2, "formation_energy_eV_per_atom": -2.626, "structure_is_from": "the Materials Project"}], "energy_above_that_mixture_meV_per_atom": 1}, "measured": ["Measured at 300 K: a = 6.239 Å and c = 25.270 Å (Revue de Chimie Minerale 24, 621, 1987; COD 1518221). The relaxed volume is 0.5% smaller. In the measured cell, the relaxed fractional coordinates put every atom within 0.09 Å of its measured place.", "Measured: volume 17.04 Å³/atom (300 K, diffraction)."], "structure": {"cell": {"a": 6.226, "c": 25.256}, "sites": [["Cs", "2c", "1/3", "2/3", 0.25], ["Cs", "4e", 0, 0, 0.1555], ["Cs", "4f", "1/3", "2/3", 0.058], ["Ca", "2a", 0, 0, 0], ["Ni", "4f", "1/3", "2/3", 0.5913], ["Ni", "4f", "1/3", "2/3", 0.6975], ["F", "6h", 0.8088, 0.6176, 0.25], ["F", "12k", 0.175, 0.35, 0.5498], ["F", "12k", 0.4749, 0.9498, 0.6465]], "relaxed_in": "r²SCAN+U (U = 2.4 eV on Ni)", "before_relaxation": {"source": "a measured one from the Crystallography Open Database", "space_group": "P6_3/mmc", "cell": {"a": 6.239, "c": 25.27}, "sites": [["Cs", "2c", "1/3", "2/3", 0.25], ["Cs", "4e", 0, 0, 0.154], ["Cs", "4f", "1/3", "2/3", 0.0587], ["Ca", "2a", 0, 0, 0], ["Ni", "4f", "1/3", "2/3", 0.59], ["Ni", "4f", "1/3", "2/3", 0.699], ["F", "6h", 0.801, 0.602, 0.25], ["F", "12k", 0.175, 0.35, 0.548], ["F", "12k", 0.476, 0.952, 0.645]]}}, "notes_on_the_results": {"notes": ["Through its 6 F, Ca shares corners with 6 Ni. Through its 6 F, Ni1 shares a face with 1 Ni, and corners with 3 Ca. Through its 6 F, Ni2 shares faces with 2 Ni. That count leaves out Cs.", "The relaxed crystal is itself among the listed phases, one from the Materials Project, and the Materials Project or the COD lists a sample in its space group.", "The magnetic order is undecided, since the lowest states are too close to rank with confidence.", "Occupations of the d shells' natural orbitals, out of 1 for each spin, with U = 2.4 eV on Ni: Ni1, majority 1.00 × 5 and minority 1.00 × 3, 0.10 × 2; Ni2, majority 1.00 × 5 and minority 1.00 × 3, 0.11 × 2.", "The band gap is direct, at M. Both edges of the gap belong to the minority spin. The valence bands are as high at Γ, to within 0.01 eV."]}, "run_times": {"relaxation_and_ground_state": ["The learned potential PET-OMat, first guess at the structure, which DFT may not use (50 atoms): 12 s on 4 vCPUs (AMD EPYC).", "r²SCAN+U single point, 44 runs (spin-polarised): from 8 s (50 atoms, 16 k-points, light settings) to 57 s (50 atoms, 72 k-points) on 16 vCPUs (AMD EPYC), summing to 14 min.", "r²SCAN+U relaxation (50 atoms, 16 k-points, spin-polarised, 5 steps): 25 s on 16 vCPUs (AMD EPYC).", "r²SCAN+U single point (50 atoms, 16 k-points, light settings): 3.2 min on 4 vCPUs (AMD EPYC).", "r²SCAN+U single point with band energies, 2 runs (50 atoms, 72 k-points, spin-polarised): 65 s (bands at 19 k-points) and 70 s (bands at 26 k-points) on 16 vCPUs (AMD EPYC).", "Together these used 4.7 vCPU-hours."]}}